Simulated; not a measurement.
{"formula": "C6H8I4N4Pb", "space_group": "C2/c", "property": "orbital make-up of the electronic states", "method": {"name": "r²SCAN+rVV10, with Löwdin's projections of the states", "program": "our DFT code", "known_error": "In our tests on 61 crystals, our DFT code and VASP agreed within 0.05 eV on a centre and 1 point on a share nine times in ten, but another choice of orbitals often changes a share by 10 to 60% of itself, and typically moves a centre by 0.1 eV, or by 0.3 for an early metal's d and 0.7 for a metal's p."}, "notes": ["Our DFT code projects the states on free atoms' orbitals, made orthogonal by Löwdin's method, and our own script averages over energy, so counts and shares are approximate.", "A shell's centre is the mean energy of the middle 80% of its filled states, over all its element's atoms, and its marks are the means around their 10% and 90% points. Its count includes its share of the bonds, so a formally empty shell has one too.", "Energies are from the valence-band top, and states are counted down to −12 eV, or −17 for Pb 6s. A shell may have gaps between its marks, so its centre is a mean and needn't be a level. Weight in a distant band can pull a mark far out, and the centre too.", "The shares of the highest filled and the lowest empty state are means over any states that are degenerate with them. Those within 0.3 eV can differ, since a flatter band nearby can outweigh that state.", "The rest of the states lies in shells that aren't named, such as most elements' outer s, or in no orbital, as between the atoms.", "These states are calculated without spin–orbit coupling, which would split I 5p and Pb 6p.", "The remaining notes are on the crystal's structure and ground state.", "Without spin–orbit coupling, the gap in r²SCAN+rVV10 of a compound of Pb, Bi or Po can be far wider than the real one, as it is in PbTe and Bi₂Te₃.", "With spin–orbit coupling a gap in r²SCAN+rVV10 is usually too narrow, so it needn't be nearer the real one than the gap without."], "caution": "The crystal's structure or ground state is in some doubt; see the notes after the results.", "structure": {"cell": {"a": 8.712, "b": 9.499, "c": 19.168, "beta": 99.34}, "sites": [["Pb", "4e", 0, 0.1495, 0.25], ["C", "8f", 0.0241, 0.3214, 0.8768], ["C", "8f", 0.0667, 0.4488, 0.9064], ["C", "8f", 0.1982, 0.2843, 0.9726], ["N", "8f", 0.1069, 0.2219, 0.9184], ["N", "8f", 0.1736, 0.4234, 0.9656], ["H", "8f", 0.0319, 0.446, 0.39], ["H", "8f", 0.0566, 0.2934, 0.6699], ["H", "8f", 0.0967, 0.1149, 0.9106], ["H", "8f", 0.2331, 0.4993, 0.9975], ["I", "8f", 0.0796, 0.1502, 0.42], ["I", "8f", 0.2436, 0.4116, 0.2452]], "relaxed_in": "r²SCAN+rVV10", "starting_structure": "a measured one from the Crystallography Open Database"}, "values": {"filled_shells": {"Pb 6s": {"electrons_per_atom": 2.0, "centre_eV": -7.08, "lower_mark_eV": -9.1, "upper_mark_eV": -2.1}, "Pb 6p": {"electrons_per_atom": 1.6, "centre_eV": -3.28, "lower_mark_eV": -11.3, "upper_mark_eV": -1.5}, "C 2p": {"electrons_per_atom": 2.4, "centre_eV": -6.33, "lower_mark_eV": -10.1, "upper_mark_eV": -1.9}, "N 2p": {"electrons_per_atom": 3.0, "centre_eV": -7.03, "lower_mark_eV": -10.4, "upper_mark_eV": -3.8}, "H 1s": {"electrons_per_atom": 0.5, "centre_eV": -7.82, "lower_mark_eV": -10.9, "upper_mark_eV": -6.3}, "I 5p": {"electrons_per_atom": 5.5, "centre_eV": -1.32, "lower_mark_eV": -2.5, "upper_mark_eV": -0.6}}, "shares_within_0.3_eV_of_the_valence_band_top_percent": {"I 5p": 77, "Pb 6s": 18, "Pb 6p": 3, "the rest": 1}, "shares_within_0.3_eV_of_the_conduction_band_bottom_percent": {"N 2p": 49, "C 2p": 45, "I 5p": 1, "the rest": 4}, "shares_of_the_highest_filled_state_percent": {"I 5p": 77, "Pb 6s": 21, "the rest": 1}, "shares_of_the_lowest_empty_state_percent": {"N 2p": 49, "C 2p": 44, "I 5p": 1, "Pb 6p": 1, "the rest": 5}}, "ground_state": {"method": "r²SCAN+rVV10", "program": "our DFT code", "energy_above_hull_meV_per_atom": 148, "magnetic_order": "none"}, "notes_on_the_results": {"notes": ["What a shell has below the lowest energy that is counted, as in the 2s bands of N, O and F, is left out, so its count can be short. That limit may run through a band here, so the marks and centres of Pb 6p, C 2p, N 2p and H 1s may depend on it.", "The remaining notes are on the crystal's structure and ground state.", "The ground state's band edges weren't searched for again with spin–orbit coupling, so its gap with that may be too wide."]}, "run_times": {"this_property": ["Our DFT code, r²SCAN+rVV10 single point with density of states (46 atoms, 48 k-points, 243-point k-mesh for the density of states): 1.7 min on 16 vCPUs (AMD EPYC)."]}}